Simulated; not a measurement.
{"material": "amorphous Ba₂Y₂O₅ on InP", "family": "amorphous insulators on silicon, germanium and other cubic channels", "design": {"channel": "InP", "host": "Y", "guest": "Ba", "share": 0.5, "nitrogen": 0}, "what": "one periodic stack of amorphous Ba₂Y₂O₅ and InP(001), with two interfaces", "formula": "Ba28In48Y28O82P40", "method": "A stack is periodic, with two abrupt interfaces on InP(001), and has no native oxide, interlayer, hydrogen or fixed charge. Both of the channel's faces end in In. The insulator has just enough extra anions to take the electrons of the faces' cut bonds. The insulator was melted and quenched between the faces by the learned potential PET-MAD, with every mass set to 25 u, under restraints that keep the channel whole, its back bonds free of anions, the anions apart and the film unpolarised. Then r²SCAN relaxed it for up to about eight steps at one k-point, with the channel's inner planes held, and lined up the two sides by the potentials at their atoms. The insulator's edges are medians over 6 cells of the glass alone, which PET-MAD quenched and r²SCAN relaxed. They are from PBE0 with 1/ε∞ of exact exchange, in one snapshot of PET-MAD's zero-point and 300 K vibrations. The channel's edges are HSE06's at r²SCAN's lattice, with the valence edge raised as spin–orbit coupling raises r²SCAN's. The code is our DFT code, but for the channel's lattice and spin–orbit shift and the glass's ε∞, which are VASP's.", "check_against_measurements": {"summary": "This method failed its check, against internal photoemission from one group on 12 channels and photoemission from seven groups on silicon. Between channels, a change in the insulator's conduction edge over the channel's valence edge was 0.68 eV off (root mean square), where 0.5 was allowed and predicting no change gives 0.70. A change of insulator was 0.69 eV off for electrons, against 0.64, and 0.87 for holes, against 0.92. Without silica, both were about twice as far off as predicting no change. Against internal photoemission, the conduction edges of insulators other than silica lay 0.5 eV too low on silicon, on average, and 0.5 eV too high on germanium. Barriers for holes were 0.7 eV too high on average, and Al₂O₃'s and HfO₂'s on silicon 0.9 to 2.3 eV too high. Nine of the alloy channels weren't compared, SiGe among them. The channel's gap, which the barrier for electrons subtracts, is unchecked, as are the density, the permittivity and the bonds.", "properties": {}}, "caveats": ["The potential feels no long-range field, and it sets where the ions near the interface end up, and so the interface's dipole. Melting eight pairs again in r²SCAN moved their mean barriers by up to 0.7 eV, and the standard errors leave that out.", "A stack has a gap if r²SCAN gives it over 0.3 eV at its one k-point. The others are averaged in, and the mean is unsound if they are the majority.", "By our own rule, a cell is partly crystallised if its cations' strongest Bragg peak is over half a perfect crystal's. Glassy ones have 0.15 to 0.4 of it, and some lie between.", "The hybrid's gaps of these glasses can miss those of real films by about 2 eV either way. Silica's is 9.9 eV against a measured 8.9 (Afanas'ev and Stesmans, 2000)."], "this_stack": {"electron_barrier_ev": 2.011, "hole_barrier_ev": 1.173, "r2scan_gap_at_one_k_point_ev": 1.768}, "mean_of_all_stacks": {"electron_barrier_ev": 1.801, "hole_barrier_ev": 1.383, "percent_with_a_gap": 100.0}, "partly_crystallised": false, "strongest_bragg_peak_of_the_cations": 0.218, "mean_atom_of_the_channel_faces": {"bonds_to_insulator_anions": 2.062, "bonds_to_insulator_cations": 0.0, "bonds_along_the_face": 0.0, "share_with_under_four_bonds": 0.062}, "largest_force_left_ev_angstrom": 0.342, "quench_ps": 13.8, "structure_from_learned_potential": {"lattice_angstrom": [[11.81, 0.0, 0.0], [0.0, 11.81, 0.0], [0.0, 0.0, 36.979]], "sites_fractional": [["In", 0.9824, 0.0085, 0.3987], ["In", 0.2299, 0.3095, 0.4174], ["In", 0.002, 0.5021, 0.4058], ["In", 0.2688, 0.7426, 0.4051], ["In", 0.484, 0.9877, 0.3937], ["In", 0.766, 0.2699, 0.3917], ["In", 0.482, 0.506, 0.3948], ["In", 0.7805, 0.77, 0.4012], ["P", 0.125, 0.3833, 0.3611], ["P", 0.3643, 0.1389, 0.3642], ["P", 0.1247, 0.8739, 0.3667], ["P", 0.3703, 0.6339, 0.3556], ["P", 0.6166, 0.3782, 0.3586], ["P", 0.8752, 0.1299, 0.3548], ["P", 0.6306, 0.8708, 0.3605], ["P", 0.8807, 0.628, 0.3613], ["In", 0.0082, 0.2575, 0.3187], ["In", 0.2512, 0.0026, 0.3227], ["In", 0.0038, 0.7535, 0.3209], ["In", 0.248, 0.4987, 0.3188], ["In", 0.4927, 0.2431, 0.3198], ["In", 0.7469, 0.9978, 0.3183], ["In", 0.5046, 0.7543, 0.3182], ["In", 0.7527, 0.5056, 0.3201], ["P", 0.125, 0.125, 0.2794], ["P", 0.375, 0.375, 0.2794], ["P", 0.125, 0.625, 0.2794], ["P", 0.375, 0.875, 0.2794], ["P", 0.625, 0.125, 0.2794], ["P", 0.875, 0.375, 0.2794], ["P", 0.625, 0.625, 0.2794], ["P", 0.875, 0.875, 0.2794], ["In", 0.0, 0.0, 0.2395], ["In", 0.25, 0.25, 0.2395], ["In", 0.0, 0.5, 0.2395], ["In", 0.25, 0.75, 0.2395], ["In", 0.5, 0.0, 0.2395], ["In", 0.75, 0.25, 0.2395], ["In", 0.5, 0.5, 0.2395], ["In", 0.75, 0.75, 0.2395], ["P", 0.125, 0.375, 0.1996], ["P", 0.375, 0.125, 0.1996], ["P", 0.125, 0.875, 0.1996], ["P", 0.375, 0.625, 0.1996], ["P", 0.625, 0.375, 0.1996], ["P", 0.875, 0.125, 0.1996], ["P", 0.625, 0.875, 0.1996], ["P", 0.875, 0.625, 0.1996], ["In", 0.0, 0.25, 0.1597], ["In", 0.25, 0.0, 0.1597], ["In", 0.0, 0.75, 0.1597], ["In", 0.25, 0.5, 0.1597], ["In", 0.5, 0.25, 0.1597], ["In", 0.75, 0.0, 0.1597], ["In", 0.5, 0.75, 0.1597], ["In", 0.75, 0.5, 0.1597], ["P", 0.125, 0.125, 0.1198], ["P", 0.375, 0.375, 0.1198], ["P", 0.125, 0.625, 0.1198], ["P", 0.375, 0.875, 0.1198], ["P", 0.625, 0.125, 0.1198], ["P", 0.875, 0.375, 0.1198], ["P", 0.625, 0.625, 0.1198], ["P", 0.875, 0.875, 0.1198], ["In", 0.0024, 0.0005, 0.0801], ["In", 0.2579, 0.2446, 0.0798], ["In", 0.0013, 0.4971, 0.0793], ["In", 0.2551, 0.7463, 0.0799], ["In", 0.4986, 0.9979, 0.0768], ["In", 0.7555, 0.2471, 0.0799], ["In", 0.5019, 0.4975, 0.0791], ["In", 0.7483, 0.7485, 0.0789], ["P", 0.1223, 0.358, 0.0397], ["P", 0.3821, 0.1334, 0.0342], ["P", 0.1323, 0.8745, 0.0414], ["P", 0.3813, 0.6244, 0.0369], ["P", 0.6308, 0.3706, 0.0396], ["P", 0.8845, 0.1295, 0.0391], ["P", 0.6117, 0.8547, 0.0363], ["P", 0.8814, 0.6279, 0.0376], ["In", 0.0365, 0.2086, 0.9939], ["In", 0.2484, 0.9987, 0.9992], ["In", 0.9805, 0.7856, 0.0018], ["In", 0.2407, 0.4973, 0.0066], ["In", 0.5381, 0.2395, 0.9934], ["In", 0.748, 0.9924, 0.0084], ["In", 0.5194, 0.7096, 0.9875], ["In", 0.7508, 0.5017, 0.0012], ["Y", 0.3627, 0.8344, 0.6216], ["O", 0.9865, 0.934, 0.5903], ["O", 0.799, 0.8555, 0.8231], ["O", 0.7307, 0.7311, 0.4528], ["O", 0.8563, 0.1234, 0.9211], ["O", 0.5445, 0.8608, 0.8534], ["Ba", 0.77, 0.9685, 0.5812], ["Ba", 0.5619, 0.2113, 0.7523], ["O", 0.2042, 0.8042, 0.5935], ["Ba", 0.2776, 0.2746, 0.5223], ["O", 0.0455, 0.6728, 0.5302], ["O", 0.2126, 0.5638, 0.8751], ["O", 0.6375, 0.1456, 0.6085], ["O", 0.7399, 0.986, 0.5111], ["Y", 0.4698, 0.9083, 0.9146], ["Y", 0.6716, 0.1075, 0.9235], ["O", 0.5024, 0.0957, 0.8926], ["O", 0.9652, 0.6426, 0.8406], ["O", 0.5584, 0.4506, 0.7759], ["O", 0.2764, 0.9562, 0.5178], ["Y", 0.0236, 0.9591, 0.7415], ["O", 0.6577, 0.9309, 0.9196], ["Y", 0.2564, 0.7421, 0.7663], ["Ba", 0.875, 0.676, 0.7771], ["Y", 0.3985, 0.518, 0.4828], ["O", 0.2392, 0.4831, 0.5133], ["Ba", 0.4025, 0.6394, 0.855], ["O", 0.7332, 0.3117, 0.7214], ["O", 0.3656, 0.3036, 0.7475], ["O", 0.9712, 0.6024, 0.4512], ["O", 0.5207, 0.0656, 0.6903], ["O", 0.8185, 0.7593, 0.5621], ["O", 0.8638, 0.5608, 0.7124], ["Y", 0.8117, 0.0378, 0.8021], ["O", 0.0168, 0.1022, 0.4449], ["O", 0.1716, 0.7651, 0.8225], ["Ba", 0.1884, 0.0165, 0.5754], ["O", 0.2856, 0.3003, 0.889], ["O", 0.4212, 0.696, 0.7349], ["Y", 0.4029, 0.4957, 0.7433], ["Ba", 0.2294, 0.0934, 0.9087], ["O", 0.7544, 0.2087, 0.446], ["Ba", 0.7104, 0.9639, 0.7058], ["O", 0.6447, 0.1058, 0.9808], ["O", 0.1761, 0.8458, 0.7214], ["O", 0.3953, 0.158, 0.5698], ["Ba", 0.6175, 0.6754, 0.5858], ["O", 0.4666, 0.3503, 0.5036], ["Ba", 0.2673, 0.2992, 0.8098], ["O", 0.2732, 0.4791, 0.6955], ["Y", 0.166, 0.4198, 0.9104], ["Ba", 0.3815, 0.4831, 0.6317], ["O", 0.5603, 0.5062, 0.6993], ["Y", 0.9078, 0.3834, 0.8315], ["O", 0.371, 0.8799, 0.4187], ["Ba", 0.9345, 0.2567, 0.7469], ["O", 0.9846, 0.703, 0.6413], ["Y", 0.4688, 0.1052, 0.6311], ["O", 0.8558, 0.055, 0.7467], ["Ba", 0.8902, 0.7943, 0.4963], ["O", 0.0872, 0.6462, 0.7635], ["Y", 0.4636, 0.2819, 0.8875], ["O", 0.0112, 0.9564, 0.7997], ["Ba", 0.2625, 0.7293, 0.5288], ["Y", 0.65, 0.4881, 0.9171], ["O", 0.5298, 0.2406, 0.8309], ["O", 0.7862, 0.4725, 0.7955], ["O", 0.3368, 0.9582, 0.9543], ["O", 0.1145, 0.1049, 0.7215], ["Ba", 0.757, 0.5189, 0.4653], ["O", 0.3056, 0.9946, 0.6444], ["Y", 0.5484, 0.6855, 0.69], ["Ba", 0.2229, 0.0041, 0.4552], ["O", 0.6888, 0.7433, 0.7282], ["O", 0.055, 0.2999, 0.9473], ["O", 0.8682, 0.3877, 0.4175], ["Y", 0.7089, 0.4802, 0.7388], ["Y", 0.9851, 0.8319, 0.8441], ["O", 0.5606, 0.2948, 0.9394], ["Ba", 0.9233, 0.6209, 0.9106], ["O", 0.2953, 0.6702, 0.4545], ["O", 0.5522, 0.5514, 0.4431], ["Y", 0.8893, 0.3091, 0.9194], ["O", 0.809, 0.4425, 0.9515], ["Ba", 0.2313, 0.7416, 0.9263], ["O", 0.9977, 0.4082, 0.884], ["Ba", 0.083, 0.9027, 0.6564], ["Y", 0.8354, 0.7119, 0.6791], ["Y", 0.6334, 0.3959, 0.8275], ["O", 0.7119, 0.6348, 0.891], ["O", 0.8511, 0.2184, 0.8101], ["O", 0.2139, 0.5316, 0.9551], ["Y", 0.7362, 0.0276, 0.4568], ["O", 0.8543, 0.9163, 0.4242], ["Y", 0.9905, 0.7493, 0.5839], ["Ba", 0.4853, 0.0069, 0.5331], ["O", 0.4939, 0.898, 0.5886], ["Ba", 0.5658, 0.8065, 0.7845], ["O", 0.3544, 0.8943, 0.787], ["O", 0.8858, 0.8332, 0.8943], ["O", 0.6206, 0.0247, 0.7886], ["Ba", 0.3287, 0.9996, 0.7227], ["O", 0.4358, 0.6845, 0.6421], ["O", 0.3699, 0.4117, 0.4258], ["O", 0.4542, 0.7362, 0.9372], ["Ba", 0.505, 0.2483, 0.4462], ["O", 0.0933, 0.383, 0.4466], ["O", 0.5225, 0.4567, 0.872], ["Y", 0.9443, 0.2728, 0.4593], ["O", 0.6229, 0.5786, 0.972], ["O", 0.6836, 0.7497, 0.6504], ["O", 0.2911, 0.1996, 0.4568], ["Ba", 0.6416, 0.3316, 0.6566], ["Ba", 0.5199, 0.7695, 0.462], ["O", 0.8704, 0.9066, 0.9807], ["O", 0.0657, 0.3965, 0.8022], ["O", 0.4304, 0.2759, 0.648], ["Ba", 0.0953, 0.6002, 0.6996], ["Y", 0.0635, 0.5169, 0.4957], ["O", 0.3276, 0.8966, 0.8777], ["Y", 0.9611, 0.9552, 0.9293], ["O", 0.5585, 0.0238, 0.4447], ["O", 0.1064, 0.0641, 0.97], ["O", 0.9284, 0.3902, 0.5025], ["Y", 0.4865, 0.0425, 0.8341], ["O", 0.3098, 0.5663, 0.7926], ["O", 0.5788, 0.4635, 0.6023], ["O", 0.3124, 0.1021, 0.8298], ["O", 0.0407, 0.7787, 0.9504], ["Ba", 0.583, 0.3023, 0.5618], ["Y", 0.2248, 0.9384, 0.8323], ["O", 0.4687, 0.6533, 0.5168], ["O", 0.0845, 0.9544, 0.8805], ["Y", 0.1259, 0.5744, 0.8198], ["Ba", 0.2598, 0.2688, 0.6927], ["O", 0.9166, 0.8648, 0.7], ["Y", 0.711, 0.8117, 0.8767], ["O", 0.7544, 0.3677, 0.8772]]}, "structure_after_r2scan": {"lattice_angstrom": [[11.81, 0.0, 0.0], [0.0, 11.81, 0.0], [0.0, 0.0, 36.979]], "sites_fractional": [["In", 0.9774, 0.0063, 0.4], ["In", 0.2256, 0.3095, 0.4185], ["In", 0.9978, 0.5015, 0.4073], ["In", 0.2687, 0.7403, 0.4065], ["In", 0.4818, 0.9837, 0.3949], ["In", 0.764, 0.2684, 0.3929], ["In", 0.4801, 0.503, 0.3957], ["In", 0.7779, 0.767, 0.4026], ["P", 0.1229, 0.3834, 0.362], ["P", 0.3634, 0.136, 0.3647], ["P", 0.1229, 0.8725, 0.3677], ["P", 0.3695, 0.6326, 0.3563], ["P", 0.6151, 0.3763, 0.3589], ["P", 0.8734, 0.1291, 0.3554], ["P", 0.6298, 0.8691, 0.361], ["P", 0.8791, 0.6272, 0.3618], ["In", 0.0072, 0.2567, 0.3193], ["In", 0.2503, 0.001, 0.3233], ["In", 0.0027, 0.7528, 0.3215], ["In", 0.2472, 0.4974, 0.3192], ["In", 0.4912, 0.2409, 0.3202], ["In", 0.7456, 0.9966, 0.3187], ["In", 0.5037, 0.7531, 0.3187], ["In", 0.7516, 0.5041, 0.3206], ["P", 0.125, 0.125, 0.2794], ["P", 0.375, 0.375, 0.2794], ["P", 0.125, 0.625, 0.2794], ["P", 0.375, 0.875, 0.2794], ["P", 0.625, 0.125, 0.2794], ["P", 0.875, 0.375, 0.2794], ["P", 0.625, 0.625, 0.2794], ["P", 0.875, 0.875, 0.2794], ["In", 0.0, 0.0, 0.2395], ["In", 0.25, 0.25, 0.2395], ["In", 0.0, 0.5, 0.2395], ["In", 0.25, 0.75, 0.2395], ["In", 0.5, 0.0, 0.2395], ["In", 0.75, 0.25, 0.2395], ["In", 0.5, 0.5, 0.2395], ["In", 0.75, 0.75, 0.2395], ["P", 0.125, 0.375, 0.1996], ["P", 0.375, 0.125, 0.1996], ["P", 0.125, 0.875, 0.1996], ["P", 0.375, 0.625, 0.1996], ["P", 0.625, 0.375, 0.1996], ["P", 0.875, 0.125, 0.1996], ["P", 0.625, 0.875, 0.1996], ["P", 0.875, 0.625, 0.1996], ["In", 0.0, 0.25, 0.1597], ["In", 0.25, 0.0, 0.1597], ["In", 0.0, 0.75, 0.1597], ["In", 0.25, 0.5, 0.1597], ["In", 0.5, 0.25, 0.1597], ["In", 0.75, 0.0, 0.1597], ["In", 0.5, 0.75, 0.1597], ["In", 0.75, 0.5, 0.1597], ["P", 0.125, 0.125, 0.1198], ["P", 0.375, 0.375, 0.1198], ["P", 0.125, 0.625, 0.1198], ["P", 0.375, 0.875, 0.1198], ["P", 0.625, 0.125, 0.1198], ["P", 0.875, 0.375, 0.1198], ["P", 0.625, 0.625, 0.1198], ["P", 0.875, 0.875, 0.1198], ["In", 0.001, 0.0021, 0.0803], ["In", 0.2572, 0.2458, 0.0788], ["In", 0.9994, 0.4981, 0.079], ["In", 0.2559, 0.7454, 0.0802], ["In", 0.4979, 0.9976, 0.0761], ["In", 0.7549, 0.2474, 0.0799], ["In", 0.5, 0.4985, 0.0788], ["In", 0.7472, 0.7486, 0.0781], ["P", 0.1186, 0.359, 0.0395], ["P", 0.3807, 0.1325, 0.0336], ["P", 0.1335, 0.8764, 0.0432], ["P", 0.3782, 0.6242, 0.0363], ["P", 0.6291, 0.3712, 0.0403], ["P", 0.8815, 0.1277, 0.0392], ["P", 0.6049, 0.8493, 0.0361], ["P", 0.8815, 0.6293, 0.037], ["In", 0.0343, 0.2068, 0.9942], ["In", 0.247, 0.9937, 0.9986], ["In", 0.9858, 0.79, 0.0026], ["In", 0.2272, 0.5077, 0.0062], ["In", 0.5397, 0.2384, 0.9939], ["In", 0.7446, 0.9867, 0.0098], ["In", 0.5084, 0.7039, 0.9839], ["In", 0.7462, 0.5024, 0.0014], ["Y", 0.3508, 0.8295, 0.619], ["O", 0.9747, 0.9356, 0.5911], ["O", 0.7964, 0.8691, 0.824], ["O", 0.7273, 0.7268, 0.4539], ["O", 0.8521, 0.1229, 0.9219], ["O", 0.5388, 0.8478, 0.8539], ["Ba", 0.7605, 0.9617, 0.5818], ["Ba", 0.5406, 0.2177, 0.7526], ["O", 0.187, 0.7997, 0.5946], ["Ba", 0.2703, 0.2711, 0.523], ["O", 0.0418, 0.671, 0.5316], ["O", 0.2242, 0.5536, 0.8741], ["O", 0.623, 0.1411, 0.614], ["O", 0.7269, 0.984, 0.5122], ["Y", 0.4663, 0.9054, 0.913], ["Y", 0.6679, 0.1031, 0.9251], ["O", 0.5026, 0.0919, 0.8936], ["O", 0.9553, 0.6331, 0.842], ["O", 0.5473, 0.4463, 0.7774], ["O", 0.265, 0.9574, 0.518], ["Y", 0.0092, 0.9686, 0.7436], ["O", 0.6537, 0.9254, 0.9206], ["Y", 0.2466, 0.7506, 0.7677], ["Ba", 0.8708, 0.6871, 0.7754], ["Y", 0.3927, 0.5114, 0.4835], ["O", 0.2341, 0.4798, 0.5146], ["Ba", 0.4193, 0.6214, 0.8541], ["O", 0.7129, 0.3239, 0.7224], ["O", 0.3447, 0.313, 0.7506], ["O", 0.966, 0.601, 0.4528], ["O", 0.5076, 0.0662, 0.6923], ["O", 0.8106, 0.7568, 0.5627], ["O", 0.8599, 0.5618, 0.7126], ["Y", 0.7718, 0.0505, 0.8027], ["O", 0.0117, 0.0998, 0.4464], ["O", 0.1656, 0.7665, 0.83], ["Ba", 0.1762, 0.0149, 0.5761], ["O", 0.2871, 0.3013, 0.8945], ["O", 0.4061, 0.7137, 0.7348], ["Y", 0.3906, 0.4991, 0.7441], ["Ba", 0.2247, 0.0964, 0.9097], ["O", 0.7512, 0.2069, 0.4469], ["Ba", 0.7061, 0.9948, 0.6966], ["O", 0.6429, 0.1016, 0.9826], ["O", 0.1612, 0.8443, 0.7221], ["O", 0.3845, 0.1567, 0.5735], ["Ba", 0.5972, 0.6711, 0.5821], ["O", 0.46, 0.3433, 0.5046], ["Ba", 0.2607, 0.3123, 0.8149], ["O", 0.2585, 0.487, 0.6983], ["Y", 0.1657, 0.425, 0.9124], ["Ba", 0.3721, 0.4855, 0.637], ["O", 0.5362, 0.5144, 0.6991], ["Y", 0.9005, 0.4462, 0.8385], ["O", 0.3713, 0.8759, 0.4208], ["Ba", 0.8978, 0.2879, 0.7555], ["O", 0.9662, 0.7111, 0.6431], ["Y", 0.45, 0.1155, 0.6349], ["O", 0.844, 0.0656, 0.7508], ["Ba", 0.8871, 0.7904, 0.4975], ["O", 0.0829, 0.6526, 0.7669], ["Y", 0.4631, 0.277, 0.8882], ["O", 0.0328, 0.953, 0.801], ["Ba", 0.262, 0.7295, 0.5298], ["Y", 0.6524, 0.4826, 0.9159], ["O", 0.5121, 0.2324, 0.8313], ["O", 0.7792, 0.4859, 0.7942], ["O", 0.3319, 0.9504, 0.9536], ["O", 0.1065, 0.094, 0.7153], ["Ba", 0.7514, 0.5143, 0.4666], ["O", 0.2992, 0.991, 0.6424], ["Y", 0.5328, 0.6966, 0.6915], ["Ba", 0.2177, 0.0019, 0.4548], ["O", 0.6754, 0.7016, 0.7326], ["O", 0.0565, 0.2937, 0.9471], ["O", 0.8646, 0.3867, 0.4188], ["Y", 0.6884, 0.5007, 0.7398], ["Y", 0.9787, 0.8327, 0.8449], ["O", 0.5657, 0.289, 0.9399], ["Ba", 0.9193, 0.6276, 0.919], ["O", 0.2916, 0.668, 0.4562], ["O", 0.5484, 0.5468, 0.4444], ["Y", 0.8897, 0.3093, 0.9198], ["O", 0.8081, 0.4386, 0.9532], ["Ba", 0.2209, 0.7526, 0.9156], ["O", 0.9951, 0.4284, 0.8901], ["Ba", 0.0719, 0.909, 0.6596], ["Y", 0.8203, 0.7176, 0.6817], ["Y", 0.6422, 0.3687, 0.825], ["O", 0.7136, 0.6342, 0.8925], ["O", 0.7772, 0.2368, 0.8098], ["O", 0.1881, 0.5483, 0.956], ["Y", 0.7327, 0.0255, 0.4579], ["O", 0.8513, 0.9128, 0.4259], ["Y", 0.9843, 0.7503, 0.5857], ["Ba", 0.4731, 0.0097, 0.5328], ["O", 0.4634, 0.8579, 0.576], ["Ba", 0.5531, 0.8117, 0.7837], ["O", 0.3404, 0.9056, 0.7887], ["O", 0.8827, 0.8299, 0.8955], ["O", 0.5955, 0.025, 0.7891], ["Ba", 0.317, 0.9953, 0.7214], ["O", 0.4325, 0.6873, 0.6411], ["O", 0.3665, 0.4102, 0.4267], ["O", 0.443, 0.7292, 0.9337], ["Ba", 0.5022, 0.2454, 0.4466], ["O", 0.0899, 0.3827, 0.4478], ["O", 0.5304, 0.4436, 0.8719], ["Y", 0.9419, 0.2717, 0.4602], ["O", 0.6173, 0.575, 0.9715], ["O", 0.6694, 0.7931, 0.6589], ["O", 0.2857, 0.1976, 0.4572], ["Ba", 0.6319, 0.3395, 0.6591], ["Ba", 0.5183, 0.7638, 0.4645], ["O", 0.8672, 0.9026, 0.982], ["O", 0.0499, 0.4061, 0.8085], ["O", 0.4126, 0.28, 0.6542], ["Ba", 0.0832, 0.6105, 0.7013], ["Y", 0.0596, 0.5159, 0.4972], ["O", 0.33, 0.9257, 0.8748], ["Y", 0.9573, 0.9552, 0.93], ["O", 0.5554, 0.0229, 0.4455], ["O", 0.102, 0.0603, 0.972], ["O", 0.927, 0.3866, 0.5039], ["Y", 0.4599, 0.0386, 0.8354], ["O", 0.306, 0.5764, 0.793], ["O", 0.5689, 0.4623, 0.6033], ["O", 0.2906, 0.1149, 0.8323], ["O", 0.0459, 0.7887, 0.9513], ["Ba", 0.5709, 0.2981, 0.5645], ["Y", 0.2063, 0.9502, 0.8306], ["O", 0.4686, 0.6398, 0.5179], ["O", 0.0785, 0.9514, 0.8822], ["Y", 0.1296, 0.5815, 0.8213], ["Ba", 0.234, 0.2756, 0.697], ["O", 0.9013, 0.862, 0.7063], ["Y", 0.708, 0.8098, 0.8769], ["O", 0.762, 0.3753, 0.878]]}, "definitions": "The barrier for holes is the channel's valence edge less the insulator's, and that for electrons is the insulator's conduction edge less the channel's. By our own rule, the glass's valence edge passes over one filled level for every 20 anions, which in oxides usually puts it 0.2 to 0.7 eV under the highest, and with nitrogen can put it further. Its conduction edge passes over up to as many empty levels that are spread over fewer than ten atoms.", "run_times": ["r²SCAN and HSE06 on the channel's crystal in our DFT code (8 atoms): 28 s on 16 vCPUs (AMD EPYC).", "melt, quench and vibrations of the glass with PET-MAD, 6 runs (90 atoms): 1,698 to 1,797 s each on 4 vCPUs (AMD EPYC).", "r²SCAN relaxation of the glass in our DFT code, 6 runs (90 atoms): 256 to 792 s each on 16 vCPUs (AMD EPYC, Intel Xeon).", "levels of the glass in our DFT code, once with HSE06 and twice with dielectric-dependent PBE0, 6 runs (90 atoms): 210 to 489 s each on 16 vCPUs (AMD EPYC).", "melt and quench of the insulator on the channel with PET-MAD, 10 runs (226 atoms): 480 to 1,167 s each on 16 vCPUs (AMD EPYC, Intel Xeon).", "r²SCAN relaxation of the stack in our DFT code, 10 runs (226 atoms): 223 to 738 s each on 16 vCPUs (AMD EPYC, Intel Xeon)."]}